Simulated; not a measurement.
{"material": "ZrO2 with Al on 3.12% of the cation sites, Sc on 3.12% of the cation sites and compensating vacancies on 1.56% of the O sites, stress-free", "series": ["ZrO2 with 1 X on cation sites, 1 Sc on cation sites and 1 anion vacancy, in a cell of 32 formula units, stress-free: the element X changes", "ZrO2 with 1 Al on cation sites, 1 X on cation sites and 1 anion vacancy, in a cell of 32 formula units, stress-free: the element X changes", "Fluorite oxides with 1 Al on cation sites, 1 Sc on cation sites and 1 anion vacancy, in a cell of 32 formula units, stress-free: the host changes", "ZrO2 with n Al on cation sites, n Sc on cation sites and n anion vacancies, in a cell of 32 formula units, stress-free: the number n changes"], "method": "Plane-wave PAW DFT in our DFT code, with static nuclei, in a neutral periodic cell of 32 formula units, Zr30AlScO63. Structures were searched with the learned potential PET-MAD, which also proposed the steps, and relaxed on r²SCAN+rVV10's forces at the k-point (¼, ¼, ¼). Values in r²SCAN, PBEsol and LDA are each relaxed again in that functional, on its own lattice, and HSE06's are single points on the r²SCAN+rVV10 structures. Energies, gaps and charges are taken on four k-points that include Γ, after a search for lower electronic states, which also tries spin in the main method, and in the others if the gap is narrow. A gap is between the last filled and the first empty level there, a defect's included. The smooth cutoff is centred at 570 eV, or 510 eV in HSE06. The cell's edges are free and its angles held. The polar phase's long axis is a, its polar and spacer layers alternate along b, and its polar axis is c. Space groups are those of the pure oxides. The starting state was tested for a plateau by relaxing its atoms further, towards 0.001 eV/Å, and then its cell if they moved, and any fall of over 0.5 meV per formula unit was kept. The reversed states and any minimum on a route weren't tested so. The cations are in one fixed quasi-random arrangement. Coordinations are Hoppe's effective ones, with their weighted bond lengths. The dopants' and vacancies' sites aren't searched again in the reversed state, so it can differ in energy. Uniform reversal is a climbing elastic band on which the rows of anions along c are held in step, as is the ions' net shift along a and b. The atoms are otherwise free. A barrier is its top over the starting state. That top wasn't tested for a second unstable direction, so a lower way may lie beside it. The polarisation is half the charge that a reversal moves along c, by Berry phases. Those phases, and the images' and the reversed state's energies, are at (¼, ¼, ¼). The steepest slope is the field along c at which the band's own path would run downhill throughout. Nothing is relaxed in a field, so it only estimates the intrinsic coercive field. Real films switch by nuclei and moving walls, at lower fields. The free path holds no atoms, and its barrier depends on the cell's size. It was searched with PET-MAD, on which its way between the saddles rests. The other methods have only the saddle that is highest in the main one.", "known_errors": ["The checks against measurements give mean differences, for r²SCAN+rVV10 unless another method is named. Our marks were set beforehand. A value's is in brackets, and changes between compositions or stresses have to be within 50% of their size, with 80% going the right way.", "The polarisation by the tetragonal route, against spontaneous ones inferred from Y-doped HfO2 films: 12% off on 3 values (mark 20%). This met our marks.", "That polarisation, against √3 times the remanent one of (111) HfO2 films with Ce, Y or Zr: 2.1 times as large on 5 values (mark 20%); the changes are 46% off; 2 of 2 go the right way. This missed our marks. A remanent value counts only the part of a film that is polar and switches.", "The steepest slope of a uniform reversal's energy against its polarisation, on the route where it's least, against the coercive fields along c of (111) HfO2 films with Ce, Y or Zr: 7.7 times as large on 5 values (mark 50%). This missed our marks. Films switch by nuclei and moving walls.", "Barriers have no measured values. Other dopants weren't checked, nor the effects of vacancies or strain.", "VASP's r²SCAN+rVV10 differs by 4% on 22 barriers (of 74 meV per formula unit on average).", "In undoped crystals, on 24 barriers (of 106 meV per formula unit on average), the differences from the RPA are 5% for r²SCAN+rVV10, 7% for r²SCAN, 5% for PBEsol, 9% for LDA and 12% for HSE06.", "The free path is searched twice, the second time harder, and the lower sound one is kept. ", "Our DFT code warns that the Berry phases' mesh is coarse, but 2×2×4 k-points changed 15 polarisations by 0.3% at most.", "Another quasi-random arrangement of the dopants changed 48 uniform barriers by 11% on average, and 37 meV per formula unit at most."], "starting_state": {"r²SCAN+rVV10": {"a_b_c_A": [5.254, 5.051, 5.08], "volume_per_cation_site_A3": 33.7, "by_element": {"Al": {"coordination": 4.2, "bond_A": 1.863, "bader_charge_e": 2.59}, "Zr": {"coordination": 6.6, "bond_A": 2.141, "bader_charge_e": 2.69}, "Sc": {"coordination": 6.5, "bond_A": 2.141, "bader_charge_e": 2.13}, "O": {"coordination": 3.3, "bond_A": 2.13, "bader_charge_e": -1.35}}, "mean_anion_shifts_from_fluorite_A": {"tetragonal_along_a": 0.345, "polar_along_c": 0.259, "antipolar_along_c": 0.251}}, "gap_eV": {"r²SCAN+rVV10": 3.99, "HSE06": 5.09}}, "uniform_reversal": {"by the tetragonal structure": {"motion": "The threefold oxygens go back through their fluorite sites, and the same layers end polar.", "barrier_meV_per_formula_unit": {"r²SCAN+rVV10": 40.3, "r²SCAN": 38.3, "PBEsol": 39.2, "HSE06": 37.7}, "polarisation_uC_per_cm2": {"r²SCAN+rVV10": 46.6, "r²SCAN": 44.5, "PBEsol": 48.0, "LDA": 49.6}, "steepest_slope_as_a_field_there_and_back_MV_per_cm": {"r²SCAN+rVV10": [7.7, 5.1], "r²SCAN": [6.7, 3.8], "PBEsol": [7.5, 5.1], "LDA": [10.5, 8.5]}, "reversed_state's_energy_meV_per_formula_unit": {"r²SCAN+rVV10": 32.3, "r²SCAN": 31.0, "PBEsol": 29.4, "LDA": 32.3}, "r²SCAN+rVV10": {"tetragonal_minimum": "yes", "anions'_mean_travel_against_the_cations_A": 0.503, "effective_charge_of_an_anion_over_that_travel_e": -1.98, "images": {"charge_switched_uC_per_cm2": [0.0, 6.2, 12.5, 18.5, 23.6, 34.2, 44.9, 55.7, 66.0, 76.9, 81.3, 86.8, 93.1], "energy_meV_per_formula_unit": [0.0, 4.1, 12.8, 19.9, 21.8, 14.6, 7.0, 15.6, 31.9, 40.5, 39.3, 35.3, 32.3], "largest_force_left_eV_per_A": 0.05}}, "top": {"r²SCAN+rVV10": {"a_b_c_A": [5.244, 5.075, 5.085], "volume_per_cation_site_A3": 33.83, "by_element": {"Al": {"coordination": 4.3, "bond_A": 1.888, "bader_charge_e": 2.59}, "Zr": {"coordination": 6.3, "bond_A": 2.132, "bader_charge_e": 2.69}, "Sc": {"coordination": 6.2, "bond_A": 2.135, "bader_charge_e": 2.13}, "O": {"coordination": 3.2, "bond_A": 2.125, "bader_charge_e": -1.35}}, "mean_anion_shifts_from_fluorite_A": {"tetragonal_along_a": 0.319, "polar_along_c": -0.152, "antipolar_along_c": -0.138}}, "gap_eV": {"r²SCAN+rVV10": 3.98, "HSE06": 5.09}}}, "with the layers changing roles": {"motion": "The spacer layers turn polar as the polar ones turn into spacers. Halfway is the Pbcn structure, or the tetragonal one where the antipolar shift vanishes.", "barrier_meV_per_formula_unit": {"r²SCAN+rVV10": 37.0, "r²SCAN": 35.3, "HSE06": 35.1}, "polarisation_uC_per_cm2": {"r²SCAN+rVV10": 47.3, "r²SCAN": 45.2, "PBEsol": 48.5, "LDA": 50.2}, "steepest_slope_as_a_field_there_and_back_MV_per_cm": {"r²SCAN+rVV10": [6.9, 5.3], "r²SCAN": [6.6, 4.8], "PBEsol": [7.0, 5.5], "LDA": [9.3, 6.6]}, "reversed_state's_energy_meV_per_formula_unit": {"r²SCAN+rVV10": 22.2, "r²SCAN": 21.6, "PBEsol": 22.3, "LDA": 24.8}, "antipolar_shift_near_halfway_A": {"r²SCAN+rVV10": 0.02, "r²SCAN": 0.02, "PBEsol": 0.02, "LDA": 0.02}, "r²SCAN+rVV10": {"anions'_mean_travel_against_the_cations_A": 0.513, "effective_charge_of_an_anion_over_that_travel_e": -1.97, "images": {"charge_switched_uC_per_cm2": [0.0, 8.7, 16.7, 24.9, 33.4, 43.0, 43.4, 43.6, 51.2, 59.9, 74.2, 83.5, 94.6], "energy_meV_per_formula_unit": [0.0, 7.2, 18.0, 22.9, 18.9, 12.6, 12.6, 12.7, 14.5, 25.2, 37.1, 31.6, 22.2], "largest_force_left_eV_per_A": 0.08}}, "top": {"r²SCAN+rVV10": {"a_b_c_A": [5.244, 5.076, 5.083], "volume_per_cation_site_A3": 33.83, "by_element": {"Al": {"coordination": 4.0, "bond_A": 1.849, "bader_charge_e": 2.58}, "Zr": {"coordination": 6.3, "bond_A": 2.133, "bader_charge_e": 2.69}, "Sc": {"coordination": 6.3, "bond_A": 2.137, "bader_charge_e": 2.14}, "O": {"coordination": 3.2, "bond_A": 2.121, "bader_charge_e": -1.35}}, "mean_anion_shifts_from_fluorite_A": {"tetragonal_along_a": 0.315, "polar_along_c": -0.136, "antipolar_along_c": 0.128}}, "gap_eV": {"r²SCAN+rVV10": 4.05, "HSE06": 5.14}}}, "across the cation planes": {"motion": "The threefold oxygens go on through a plane of cations, by the Pbcm structure. That moves charge the opposite way to the other two routes.", "barrier_meV_per_formula_unit": {"r²SCAN+rVV10": 116.7, "r²SCAN": 128.7, "PBEsol": 119.9, "LDA": 116.5, "HSE06": 147.4}, "polarisation_uC_per_cm2": {"r²SCAN+rVV10": 68.3, "r²SCAN": 69.7, "PBEsol": 67.6, "LDA": 67.8}, "steepest_slope_as_a_field_there_and_back_MV_per_cm": {"r²SCAN+rVV10": [13.0, 13.2], "r²SCAN": [13.4, 13.8], "PBEsol": [13.8, 14.0], "LDA": [14.8, 14.6]}, "reversed_state's_energy_meV_per_formula_unit": {"r²SCAN+rVV10": 2.5, "r²SCAN": 2.8, "PBEsol": 2.3, "LDA": 2.3}, "r²SCAN+rVV10": {"anions'_mean_travel_against_the_cations_A": 0.727, "effective_charge_of_an_anion_over_that_travel_e": -2.01, "images": {"charge_switched_uC_per_cm2": [0.0, 7.6, 17.8, 31.1, 48.5, 68.7, 88.5, 105.4, 118.6, 129.0, 136.7], "energy_meV_per_formula_unit": [0.0, 7.3, 32.4, 67.2, 101.2, 116.6, 102.4, 70.8, 35.7, 10.0, 2.5], "largest_force_left_eV_per_A": 0.04}}, "top": {"r²SCAN+rVV10": {"a_b_c_A": [5.275, 4.982, 5.008], "volume_per_cation_site_A3": 32.9, "by_element": {"Al": {"coordination": 4.7, "bond_A": 1.874, "bader_charge_e": 2.58}, "Zr": {"coordination": 6.2, "bond_A": 2.129, "bader_charge_e": 2.67}, "Sc": {"coordination": 5.8, "bond_A": 2.121, "bader_charge_e": 2.12}, "O": {"coordination": 3.1, "bond_A": 2.106, "bader_charge_e": -1.35}}, "mean_anion_shifts_from_fluorite_A": {"tetragonal_along_a": 0.369, "polar_along_c": 0.617, "antipolar_along_c": 0.617}}, "gap_eV": {"r²SCAN+rVV10": 3.89, "HSE06": 4.99}}}}, "easiest_uniform_route": {"r²SCAN+rVV10": "with the layers changing roles", "r²SCAN": "with the layers changing roles", "PBEsol": "with the layers changing roles or by the tetragonal structure (within 2 meV)", "HSE06": "with the layers changing roles"}, "lowest_free_path_found": {"search": "PET-MAD relaxed 14 paths, towards 3 reversed states. The one that was kept, by its r²SCAN+rVV10 top, began as the route with the layers changing roles, taken as a moving front. It has 2 high summits in PET-MAD, of which r²SCAN+rVV10 refined 1.", "barrier_meV_per_formula_unit": {"r²SCAN+rVV10": 29.7, "r²SCAN": 28.2, "PBEsol": 30.3, "LDA": 30.4, "HSE06": 27.8}, "r²SCAN+rVV10": {"barrier_eV_per_cell": 0.95, "barrier_over_the_lowest_uniform_one": 0.8, "rows_of_oxygen_at_the_top": {"under a fifth of the way": 0, "on their way": 7, "over four fifths of the way": 9}}, "top": {"r²SCAN+rVV10": {"a_b_c_A": [5.242, 5.072, 5.086], "volume_per_cation_site_A3": 33.81, "by_element": {"Al": {"coordination": 4.0, "bond_A": 1.837, "bader_charge_e": 2.58}, "Zr": {"coordination": 6.4, "bond_A": 2.136, "bader_charge_e": 2.69}, "Sc": {"coordination": 6.3, "bond_A": 2.128, "bader_charge_e": 2.13}, "O": {"coordination": 3.2, "bond_A": 2.122, "bader_charge_e": -1.35}}, "mean_anion_shifts_from_fluorite_A": {"tetragonal_along_a": 0.321, "polar_along_c": -0.157, "antipolar_along_c": 0.15}}, "gap_eV": {"r²SCAN+rVV10": 4.06, "HSE06": 5.15}}}, "changes": {"from": "ZrO2, stress-free", "the barrier to uniform reversal by the tetragonal structure, in meV per formula unit": {"r²SCAN+rVV10": -1.9, "r²SCAN": -2.5, "PBEsol": -2.3, "LDA": 1.0, "HSE06": -3.4, "methods_agree_on_the_sign": "too close to tell"}, "the barrier to uniform reversal with the layers changing roles, in meV per formula unit": "Not compared, as the two cases' bands pass by different structures halfway.", "the barrier to uniform reversal across the cation planes, in meV per formula unit": {"r²SCAN+rVV10": -12.4, "r²SCAN": -13.7, "PBEsol": -14.9, "LDA": -14.2, "HSE06": -16.4, "methods_agree_on_the_sign": "yes"}, "the barrier on the lowest free path found, in meV per formula unit": {"r²SCAN+rVV10": -12.5, "r²SCAN": -12.6, "PBEsol": -11.3, "LDA": -7.9, "HSE06": -13.1, "methods_agree_on_the_sign": "yes", "note": "The two paths lead to different reversed states, by different routes, which the methods can rank differently. The two paths differ in kind, as only one has its rows in step at its top."}, "the polarisation that reverses by the tetragonal structure, in μC/cm²": {"r²SCAN+rVV10": -7.1, "r²SCAN": -7.2, "PBEsol": -6.5, "LDA": -6.8, "methods_agree_on_the_sign": "yes"}, "the polarisation that reverses across the cation planes, in μC/cm²": {"r²SCAN+rVV10": 1.8, "r²SCAN": 1.9, "PBEsol": 1.4, "LDA": 1.7, "methods_agree_on_the_sign": "yes"}}, "r²SCAN+rVV10_structure_at_the_top_with_the_layers_changing_roles": {"cell_A": [[10.488, 0.0, 0.0], [0.0, 10.152, 0.0], [0.0, 0.0, 10.167]], "fractional_positions": {"Al": "0.0014 0.0017 0.0147", "Zr": "0.0079 0.9913 0.5302; 0.9985 0.2430 0.2642; 0.9920 0.2482 0.7809; 0.0095 0.4999 0.0252; 0.0095 0.4900 0.5221; 0.9968 0.7537 0.2658; 0.9771 0.7525 0.7725; 0.2396 0.0053 0.2728; 0.2570 0.0188 0.7567; 0.2604 0.2682 0.0356; 0.2606 0.2630 0.5240; 0.2426 0.4991 0.7746; 0.2595 0.7513 0.0327; 0.2612 0.7478 0.5189; 0.5049 0.9951 0.0308; 0.5092 0.9927 0.5276; 0.4931 0.2555 0.2801; 0.4897 0.2598 0.7833; 0.5121 0.4954 0.0322; 0.5112 0.4968 0.5265; 0.4911 0.7521 0.2792; 0.4850 0.7571 0.7804; 0.7440 0.9932 0.2773; 0.7382 0.9957 0.7775; 0.7596 0.2485 0.0289; 0.7607 0.2515 0.5256; 0.7484 0.4921 0.2766; 0.7399 0.4920 0.7770; 0.7561 0.7551 0.0307; 0.7586 0.7490 0.5216", "Sc": "0.2333 0.4982 0.2795", "O": "0.1623 0.1347 0.1413; 0.0778 0.0954 0.3708; 0.1623 0.1111 0.6122; 0.0836 0.0821 0.8752; 0.1064 0.3779 0.1501; 0.1425 0.3591 0.4003; 0.1060 0.3634 0.6538; 0.1427 0.3710 0.9008; 0.1567 0.6242 0.1365; 0.0835 0.6078 0.3765; 0.1671 0.6041 0.6201; 0.0893 0.6315 0.8834; 0.0991 0.8802 0.1051; 0.1479 0.8594 0.3890; 0.1084 0.8698 0.6716; 0.4135 0.1444 0.1253; 0.3353 0.1390 0.3795; 0.4076 0.1304 0.6393; 0.3271 0.1602 0.8748; 0.3614 0.3933 0.1538; 0.3980 0.3780 0.4063; 0.3573 0.3836 0.6531; 0.3937 0.3959 0.9005; 0.4144 0.6501 0.1173; 0.3418 0.6361 0.3768; 0.4169 0.6390 0.6290; 0.3282 0.6516 0.8717; 0.3528 0.8873 0.1507; 0.3970 0.8823 0.3985; 0.3561 0.8810 0.6439; 0.3745 0.8947 0.8976; 0.6641 0.1028 0.1251; 0.5843 0.1077 0.3774; 0.6651 0.1037 0.6241; 0.5773 0.1042 0.8751; 0.6098 0.3609 0.1513; 0.6475 0.3651 0.4004; 0.6049 0.3611 0.6502; 0.6427 0.3622 0.9023; 0.6643 0.6046 0.1252; 0.5904 0.6079 0.3753; 0.6704 0.6001 0.6206; 0.5791 0.6046 0.8705; 0.6021 0.8627 0.1489; 0.6452 0.8645 0.3998; 0.6037 0.8604 0.6499; 0.6384 0.8638 0.9007; 0.9182 0.1242 0.1132; 0.8358 0.1392 0.3733; 0.9158 0.1353 0.6284; 0.8279 0.1479 0.8679; 0.8589 0.3729 0.1501; 0.8967 0.3786 0.3971; 0.8565 0.3779 0.6516; 0.8958 0.3860 0.8997; 0.9085 0.6326 0.1271; 0.8395 0.6392 0.3731; 0.9147 0.6365 0.6255; 0.8299 0.6430 0.8748; 0.8493 0.8693 0.1609; 0.8991 0.8784 0.4023; 0.8519 0.8796 0.6508; 0.9013 0.8909 0.9089"}}, "run_times": ["tighter r²SCAN+rVV10 relaxations of the phases in our DFT code, 12 runs (95 atoms): 42 to 138 s each on 8 vCPUs (AMD EPYC, Intel Xeon).", "one route's r²SCAN+rVV10 relaxations and elastic bands in our DFT code, with starts and steps from PET-MAD, 3 runs (95 atoms): 721 to 1,079 s each on 8 vCPUs (AMD EPYC, Intel Xeon).", "a search for paths with PET-MAD, and its r²SCAN+rVV10 saddles in our DFT code, 2 runs (95 atoms): 1,223 to 2,161 s each on 16 vCPUs (AMD EPYC, Intel Xeon).", "r²SCAN+rVV10 single points in our DFT code, with a search for lower electronic states and Bader charges (95 atoms): 2,998 s on 8 vCPUs (Intel Xeon).", "the phases, bands and saddle relaxed again in r²SCAN, in our DFT code, with steps from PET-MAD (95 atoms): 1,522 s on 8 vCPUs (Intel Xeon).", "tighter r²SCAN relaxations of the phases in our DFT code (95 atoms): 152 s on 8 vCPUs (AMD EPYC).", "r²SCAN single points in our DFT code, with a search for lower electronic states (95 atoms): 1,817 s on 8 vCPUs (Intel Xeon).", "the phases, bands and saddle relaxed again in PBEsol, in our DFT code, with steps from PET-MAD (95 atoms): 1,145 s on 8 vCPUs (Intel Xeon).", "tighter PBEsol relaxations of the phases in our DFT code (95 atoms): 93 s on 8 vCPUs (AMD EPYC).", "PBEsol single points in our DFT code, with a search for lower electronic states (95 atoms): 173 s on 8 vCPUs (Intel Xeon).", "the phases, bands and saddle relaxed again in LDA, in our DFT code, with steps from PET-MAD (95 atoms): 1,125 s on 8 vCPUs (AMD EPYC).", "tighter LDA relaxations of the phases in our DFT code (95 atoms): 190 s on 8 vCPUs (AMD EPYC).", "LDA single points in our DFT code, with a search for lower electronic states (95 atoms): 108 s on 8 vCPUs (Intel Xeon).", "HSE06 single points in our DFT code, with a search for lower electronic states (95 atoms): 1,027 s on 16 vCPUs (AMD EPYC).", "r²SCAN+rVV10 single points in our DFT code, with a search for lower electronic states and Berry phases (95 atoms): 1,706 s on 8 vCPUs (AMD EPYC).", "r²SCAN single points in our DFT code, with a search for lower electronic states and Berry phases (95 atoms): 1,330 s on 8 vCPUs (AMD EPYC).", "PBEsol single points in our DFT code, with a search for lower electronic states and Berry phases (95 atoms): 639 s on 8 vCPUs (Intel Xeon).", "LDA single points in our DFT code, with a search for lower electronic states and Berry phases (95 atoms): 215 s on 8 vCPUs (AMD EPYC).", "r²SCAN+rVV10 single points in our DFT code, with a search for lower electronic states, 2 runs (95 atoms): 138 to 199 s each on 8 vCPUs (AMD EPYC, Intel Xeon)."]}